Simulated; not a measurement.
{"formula": "Y2Ir5Ga4", "space_group": "Fmmm", "property": "relaxed structure and formation energy", "method": {"name": "r²SCAN", "program": "our DFT code", "known_error": "On alloys and other crystals with few anions or none in our tests, it missed measured formation enthalpies by 0.05 eV per atom and volumes by 1.5% on average. Its competing phases and elements may have used any of our builds. Put on one zero, their energies agreed within 0.13 meV per atom in nine of ten, but about one magnetic run in fifty ended in another state."}, "notes": ["A learned potential took the relaxation's first steps, and DFT finished it. No distortion of lower symmetry was looked for, except any that an order of spins or orbitals brings, so the crystal may be unstable against one.", "The values with spin–orbit coupling rest on a further run, with no atom moved. All the others leave it out. In our tests on six compounds, our DFT code and VASP differed by 0.01 eV per atom on average in the coupling's effect on the formation energy.", "The hull is built from a list of measured and predicted phases of these elements, in the same method. Most of those were relaxed by a learned potential and then loosely by DFT, which in a few left the potential's cell as it was.", "In our tests the cohesive energies of 22 transition metals missed by 0.4 eV per atom on average, and a compound carries its elements' errors in proportion.", "The states at the Fermi level are averaged over about 0.1 eV.", "A label such as Ir1 counts that element's sites, in the structure's order.", "The formation energy is relative to hcp Y (ferromagnetic in r²SCAN, unlike the real metal; the moments lower that metal by about 40 meV per Y atom), fcc Ir and α-Ga.", "Our list of phases has no other structure of this formula, so none was compared."], "values": {"formation_energy_eV_per_atom": -0.694, "energy_above_hull_meV_per_atom": 75, "cohesive_energy_eV_per_atom": 5.71, "band_gap_eV": 0.0, "states_at_fermi_level_per_eV_per_atom": 0.5, "unenhanced_sommerfeld_coefficient_mJ_per_K2_per_mol_of_atoms": 1.18, "density_g_per_cm3": 11.9, "volume_Å3_per_atom": 17.98, "magnetic_order": "none", "formation_energy_with_spin_orbit_eV_per_atom": -0.682, "band_gap_with_spin_orbit_eV": 0.0, "states_at_fermi_level_with_spin_orbit_per_eV_per_atom": 0.55, "dimensions_of_bonding": 3, "is_polar": false, "nearest_neighbours_Å": {"Ir–Ga": 2.43, "Y–Ga": 3.18}, "neighbours": {"Y": "6 Ga (4 at 3.18 and 2 at 3.26 Å), 10 Ir (4 at 3.28, 2 at 3.33 and 4 at 3.37 Å) and 1 Y at 3.57 Å", "Ir1": "4 Ga at 2.45 Å, 4 Ir at 2.75 Å and 4 Y at 3.33 Å [icosahedron]", "Ir2": "4 Ga at 2.56 Å, 4 Ir (2 at 2.75 and 2 at 2.81 Å) and 4 Y at 3.28 Å", "Ir3": "4 Ga at 2.43 Å, 2 Ir at 2.81 Å and 4 Y at 3.37 Å", "Ga": "5 Ir (2 at 2.43, 1 at 2.45 and 2 at 2.56 Å), 1 Ga at 2.96 Å and 3 Y (2 at 3.18 and 1 at 3.26 Å)"}, "lowest_mixture_of_other_formulas": [{"formula": "Y4Ir9Ga5", "space_group": "R-3m", "share_of_atoms": 0.709, "formation_energy_eV_per_atom": -0.817, "structure_is_from": "our own calculations"}, {"formula": "Ir3Ga5", "space_group": "P-4n2", "share_of_atoms": 0.17, "formation_energy_eV_per_atom": -0.517, "structure_is_from": "the Materials Project"}, {"formula": "Y2Ir3Ga5", "space_group": "Ibam", "share_of_atoms": 0.121, "formation_energy_eV_per_atom": -0.843, "structure_is_from": "Alexandria"}], "energy_above_that_mixture_meV_per_atom": 75}, "structure": {"cell": {"a": 5.614, "b": 9.458, "c": 14.898}, "sites": [["Y", "8i", 0, 0, 0.3803], ["Ir", "4a", 0, 0, 0], ["Ir", "8e", 0.25, 0.25, 0], ["Ir", "8f", 0.25, 0.25, 0.25], ["Ga", "16m", 0, 0.1562, 0.131]], "relaxed_in": "r²SCAN", "before_relaxation": {"source": "a calculated one from the Alexandria database", "space_group": "Fmmm", "cell": {"a": 5.664, "b": 9.506, "c": 15.072}, "sites": [["Y", "8i", 0, 0, 0.3815], ["Ir", "4a", 0, 0, 0], ["Ir", "8e", 0.25, 0.25, 0], ["Ir", "8f", 0.25, 0.25, 0.25], ["Ga", "16m", 0, 0.1562, 0.1312]]}}, "notes_on_the_results": {"notes": ["No lower state came from starting with parallel spins."]}, "run_times": {"relaxation_and_ground_state": ["The learned potential PET-MAD, first guess at the structure, which DFT may not use (11 atoms): 21 s on 4 vCPUs (AMD EPYC).", "Our DFT code, r²SCAN single point, 5 runs (11 atoms): from 13 s (192 k-points, light settings) to 35 s (192 k-points, spin-polarised, light settings) on 4 vCPUs (Intel Xeon), summing to 2.2 min.", "Our DFT code, r²SCAN relaxation (11 atoms, 192 k-points, 5 steps): 14 s on 16 vCPUs (Intel Xeon).", "Our DFT code, r²SCAN single point with band energies (11 atoms, 245 k-points, bands at 188 k-points): 23 s on 16 vCPUs (Intel Xeon).", "Our DFT code, r²SCAN single point with density of states (11 atoms, 108 k-points, 864-point k-mesh for the density of states): 7 s on 16 vCPUs (AMD EPYC).", "Our DFT code, r²SCAN+SOC single point with density of states (11 atoms, 108 k-points, 864-point k-mesh for the density of states): 53 s on 16 vCPUs (Intel Xeon).", "Together these used 36 vCPU-minutes."]}}